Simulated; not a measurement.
{"formula": "Y5CuTe4", "space_group": "I4/m", "property": "optical response and colour of a metal", "method": {"name": "r²SCAN+rVV10", "program": "dft", "known_error": "In our tests on 21 metals, its reflectance near 633 nm missed the measured one by 4 percentage points in the median, but by 19 to 28 in copper, TiN and AuAl₂, and in an earlier test by 38 in VN."}, "notes": ["The spectrum is that of independent particles, without local fields or spin–orbit coupling. The free electrons' damping isn't calculated, but taken as 0.1 eV. The transitions between bands are smeared by 0.1 eV, and their lifetimes, which would smooth peaks and dips, are left out.", "A reflectance is a flat surface's at normal incidence, and the colour is that of its mirror reflection in daylight. They and ε are means over polarisations. The film is free-standing and has that mean ε, and the sunlight is AM1.5G. The sphere is far smaller than the wavelength, and a value for a range is a mean over photon energy. The dip is the lowest clear local minimum from 390 to 750 nm, and its place is only rough.", "The lowest plasmon is taken as the first energy at which ε₁ rises through zero with an ε₂ under 2, or under 5 if that zero is sharp. The strongest peak of energy loss can lie far higher. Over 8 eV ε₁ often grazes zero, so the plasmon can be many eV wide, and another zero could have counted. Its energy hasn't been tested against measurement."], "structure": {"cell": {"a": 9.595, "c": 6.088}, "sites": [["Y", "2a", 0, 0, 0], ["Y", "8h", 0.2302, 0.4049, 0], ["Cu", "2b", 0, 0, 0.5], ["Te", "8h", 0.0887, 0.6925, 0]], "relaxed_in": "r²SCAN+rVV10", "starting_structure": "a calculated one from the Alexandria database"}, "values": {"unscreened_plasma_energy_of_free_electrons_eV": 1.81, "least_unscreened_plasma_energy_over_polarisations_eV": 1.58, "polarisation_of_plasmon_and_onset": "across c", "lowest_plasmon_eV": 15.61, "interband_onset_eV": null, "reflectance_percent": {"450 nm": 27, "550 nm": 28, "633 nm": 33, "650 nm": 33}, "permittivity_at_633_nm": {"ε1": 2.2, "ε2": 7.5}, "dip_in_reflectance": {"wavelength_nm": 500, "reflectance_percent": 24}, "interband_ε2": {"0.5 eV": 39, "0.75 eV": 31, "1 eV": 23, "1.25 eV": 15, "1.5 eV": 8.3, "2 eV": 7.2, "3 eV": 6.5, "5 eV": 8.9}, "colour_CIELAB": {"L*": 60, "a*": 6, "b*": 2, "C*": 6}, "sunlight_absorbed_by_an_opaque_piece_percent": 59, "daylight_through_a_10_nm_film_percent": 55, "width_of_hyperbolic_range_eV": 0.0, "absorption_of_a_small_sphere_in_water_um2_per_um3": {"400 to 700 nm": 17, "700 to 1350 nm": 11}, "mean_interband_ε2_from_800_to_2500_nm": 23}, "ground_state": {"method": "r²SCAN+rVV10", "program": "dft", "energy_above_hull_meV_per_atom": 33, "magnetic_order": "none"}, "notes_on_the_results": {"notes": ["The free electrons' plasma energy is 1.81 eV (1.9 across c and 1.6 along c). The plasmon is given for light polarised across c, where the crystal conducts best. That polarisation's ε₁ first rises through zero at 0.32 eV, but with an ε₂ of 63 that is too damped to count as a plasmon. The lowest zero that is sharp, or has little loss, is the plasmon at 15.61 eV.", "Up to 8 eV, the mean ε₂ of the transitions between bands has a local peak of 9.2 at 5.5 eV. For light polarised across c, the ε₂ of the transitions between bands is already over 1 at 0.3 eV, the lowest energy that is looked at, so no onset is given. A clear window, in which it stays under 1 just above the plasmon, is looked for only where the plasmon lies under 5 eV.", "At 633 nm, depending on the polarisation, it reflects 36% across c and 26% along c, a contrast of 9 points by the unrounded values.", "Between 0.5 and 5 eV, a small sphere of it in water absorbs with its most prominent peak at 2.26 eV, where its cross-section for each volume is 19 μm² per μm³ and ε is 1.8 + 6.3i for the polarisation that absorbs most. By 5 eV that cross-section has risen further, to 40. The sphere's plasmon needs ε₁ near −3.5 and a small ε₂.", "From 0.77 eV to 1.04 eV, ε₁ is negative for one polarisation and positive for another, and that is the widest of several such stretches. But to count as hyperbolic it has to be larger in size than ε₂ in both, and no such range is 0.05 eV wide. Within that stretch it comes nearest at 0.91 eV, where ε is −4.4 + 29i across c and 3.8 + 24i along c."]}, "run_times": {"this_property": ["r²SCAN+rVV10 single point with independent-particle optics (10 atoms, 256 k-points, 128-point k-mesh for the optics, 172 bands, k·p interpolation between the k-points): 34 s on 16 vCPUs (AMD EPYC)."]}}